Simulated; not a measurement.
{"formula": "ZrRhSn", "space_group": "P-62c", "property": "surface energy and work function", "of": {"face": "(0 0 0 1)", "terminations": ["Zr3Rh, with Rh at 1.57 Å beneath it as cut", "Rh, with 3 Sn at 0.26 Å beneath it as cut"]}, "method": {"name": "r²SCAN on a slab", "program": "dft", "known_error": "In our r²SCAN tests, work functions were 0.2 eV too low on average and up to 0.7 (37 faces of 16 crystals), and five elements' mean surface energies within 21% of measurement; compounds' are untested."}, "notes": ["The surface stress is rough: in our test on one face of a metal, it went from 0.8 to 1.9 N/m with the mesh and the thickness.", "The cut breaks 19.2 Zr–Sn (3.06 to 3.22 Å), 12.8 Zr–Rh (2.82 to 3.00 Å), 6.4 Rh–Sn (2.69 Å), 6.4 Zr–Zr (3.66 Å) and 2.1 Rh–Rh (3.13 Å) bonds per nm², for the two new faces together.", "The slab's two sides differ, so its energy and stress are their means, and any pair of numbers is in the order of the terminations.", "The slab is bare and stoichiometric. A learned potential (PET-OMat) chose its cut and starting positions, from which r²SCAN relaxed it, with its middle held. A reconstruction may have been missed, and no other thickness was tried.", "The values leave out spin–orbit coupling."], "structure": {"cell": {"a": 7.352, "c": 7.299}, "sites": [["Zr", "6h", 0.0162, 0.4056, 0.25], ["Rh", "2b", 0, 0, 0.25], ["Rh", "4f", "1/3", "2/3", 0.5355], ["Sn", "6g", 0.7306, 0, 0]], "relaxed_in": "r²SCAN", "starting_structure": "a calculated one from the Materials Project", "slab": {"atoms": 36, "thickness_A": 14.6, "surface_cell": {"a": 7.35, "b": 7.35, "gamma": 120.0}}}, "values": {"mean_surface_energy_J_per_m2": 1.88, "work_function_eV": [3.6, 4.6], "mean_tensile_surface_stress_averaged_over_directions_N_per_m": 1.3, "outer_atoms_move_out_from_slab_middle_A": [{"Zr": -0.15, "Rh": -0.01}, {"Rh": -0.48}]}, "ground_state": {"method": "r²SCAN", "program": "dft", "energy_above_hull_meV_per_atom": 0, "magnetic_order": "none"}, "notes_on_the_results": {"notes": ["Another cut of this face gives 1.91 J/m², as the mean of its two sides."]}, "run_times": {"this_property": ["The learned potential PET-OMat, first guess at the structure, which DFT may not use (18 atoms): 12 s on 4 vCPUs (Intel Xeon).", "The learned potential PET-OMat, screening and relaxations of candidate slabs, 3 runs (at most 112 atoms): from 58 s (1 face) to 3.7 min (12 faces) on 16 vCPUs (AMD EPYC), summing to 5.8 min.", "r²SCAN relaxation in a fixed cell, 2 runs (72 atoms, 12 k-points, cell with vacuum, 6 steps): 1.9 to 3.2 min each on 16 vCPUs (AMD EPYC).", "r²SCAN single point, 2 runs: 8 s (18 atoms, 780 k-points) and 8 s (72 atoms, 30 k-points, cell with vacuum) on one H100 GPU.", "r²SCAN single point (72 atoms, 30 k-points, cell with vacuum): 5.4 min on 16 vCPUs (Intel Xeon).", "r²SCAN single point (18 atoms, 704 k-points): 5.9 min on 4 vCPUs (Intel Xeon 6975P-C).", "r²SCAN relaxation in a fixed cell, 3 runs (cell with vacuum): from 89 s (36 atoms, 25 k-points, 7 steps) to 7.2 min (72 atoms, 15 k-points, 7 steps) on 16 vCPUs (Intel Xeon), summing to 10 min.", "r²SCAN single point, 5 runs: from 14 s (18 atoms, 576 k-points) to 3.0 min (72 atoms, 40 k-points, cell with vacuum) on 16 vCPUs, summing to 7.0 min.", "Together these used 9.4 vCPU-hours and 16 s of an H100.", "These runs were for 5 cuts of its faces together."]}}